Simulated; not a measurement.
{"formula": "Nb4ZnInC2", "space_group": "P-6m2", "property": "relaxed structure and formation energy", "method": {"name": "r²SCAN", "program": "dft", "known_error": "On alloys and other crystals with few anions or none in our tests, it missed measured formation enthalpies by 0.05 eV per atom and volumes by 1.5% on average. Its competing phases and elements may have used any of our builds. Put on one zero, their energies agreed within 0.13 meV per atom in nine of ten, but about one magnetic run in fifty ended in another state."}, "notes": ["A learned potential took the relaxation's first steps, and DFT finished it. No distortion of lower symmetry was looked for, except any that an order of spins or orbitals brings, so the crystal may be unstable against one.", "The hull is built from a list of measured and predicted phases of these elements, in the same method. Most of those were relaxed by a learned potential and then loosely by DFT, which in a few left the potential's cell as it was.", "In our tests the cohesive energies of 22 transition metals missed by 0.4 eV per atom on average, and a compound carries its elements' errors in proportion.", "The states at the Fermi level are averaged over about 0.1 eV.", "A label such as Nb1 counts that element's sites, in the structure's order.", "Our list of phases has no other structure of this formula, so none was compared."], "values": {"formation_energy_eV_per_atom": -0.478, "energy_above_hull_meV_per_atom": 40, "cohesive_energy_eV_per_atom": 6.08, "band_gap_eV": 0.0, "states_at_fermi_level_per_eV_per_atom": 0.4, "unenhanced_sommerfeld_coefficient_mJ_per_K2_per_mol_of_atoms": 0.94, "density_g_per_cm3": 7.87, "volume_Å3_per_atom": 15.19, "magnetic_order": "none", "dimensions_of_bonding": 3, "is_polar": false, "nearest_neighbours_Å": {"Nb–C": 2.17, "Nb–Zn": 2.85, "Nb–In": 3.04}, "neighbours": {"Nb1": "3 C at 2.19 Å, 9 Nb (3 at 3.00 and 6 at 3.16 Å) and 3 In at 3.04 Å", "Nb2": "3 C at 2.17 Å, 3 Zn at 2.85 Å and 9 Nb (3 at 3.00 and 6 at 3.16 Å)", "Zn": "6 Nb at 2.85 Å and 6 Zn at 3.16 Å [anticuboctahedron]", "In": "6 Nb at 3.04 Å and 6 In at 3.16 Å [anticuboctahedron]", "C": "6 Nb (3 at 2.17 and 3 at 2.19 Å) [CNb₆ octahedron, angles 87 to 94°]"}, "lowest_mixture_of_other_formulas": [{"formula": "Nb2InC", "space_group": "P6_3/mmc", "share_of_atoms": 0.5, "formation_energy_eV_per_atom": -0.525, "structure_is_from": "the Materials Project"}, {"formula": "Nb3Zn3C", "space_group": "Fd-3m", "share_of_atoms": 0.292, "formation_energy_eV_per_atom": -0.413, "structure_is_from": "Alexandria"}, {"formula": "Nb6C5", "space_group": "C2/m", "share_of_atoms": 0.115, "formation_energy_eV_per_atom": -0.699, "structure_is_from": "the Materials Project"}, {"formula": "Nb2C", "space_group": "Pnma", "share_of_atoms": 0.094, "formation_energy_eV_per_atom": -0.591, "structure_is_from": "the Materials Project"}], "energy_above_that_mixture_meV_per_atom": 40}, "structure": {"cell": {"a": 3.165, "c": 14.011}, "sites": [["Nb", "2g", 0, 0, 0.3265], ["Nb", "2h", "1/3", "2/3", 0.1563], ["Zn", "1a", 0, 0, 0], ["In", "1d", "1/3", "2/3", 0.5], ["C", "2i", "2/3", "1/3", 0.2401]], "relaxed_in": "r²SCAN", "before_relaxation": {"source": "a calculated one from the Open Quantum Materials Database", "space_group": "P-6m2", "cell": {"a": 3.184, "c": 14.066}, "sites": [["Nb", "2g", 0, 0, 0.3269], ["Nb", "2h", "1/3", "2/3", 0.1566], ["Zn", "1a", 0, 0, 0], ["In", "1d", "1/3", "2/3", 0.5], ["C", "2i", "2/3", "1/3", 0.2405]]}}, "notes_on_the_results": {"notes": ["Through its 3 C, each Nb shares edges with 3 Nb, and corners with 9 Nb (Nb–C–Nb 92 to 179°). That count leaves out Zn and In.", "The formation energy is relative to bcc Nb, hcp Zn, tetragonal In and graphite.", "No lower state came from starting with parallel spins."]}, "run_times": {"relaxation_and_ground_state": ["The learned potential PET-MAD, first guess at the structure, which DFT may not use (8 atoms): 10 s on 4 vCPUs (AMD EPYC).", "r²SCAN single point, 5 runs (8 atoms): from 7 s (363 k-points, light settings) to 19 s (1,024 k-points) on 4 vCPUs (AMD EPYC), summing to 65 s.", "r²SCAN relaxation (8 atoms, 432 k-points, 5 steps): 18 s on 4 vCPUs (AMD EPYC).", "r²SCAN relaxation (8 atoms, 1,024 k-points, 3 steps): 11 s on 16 vCPUs (AMD EPYC).", "r²SCAN single point with band energies (8 atoms, 441 k-points, bands at 164 k-points): 29 s on 4 vCPUs (AMD EPYC).", "Together these used 11 vCPU-minutes."]}}